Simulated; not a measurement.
{"formula": "HfPdAu2", "space_group": "Pmmn", "property": "Bader charges", "method": {"name": "r²SCAN, with Bader's analysis of the density", "program": "our DFT code", "known_error": "In our tests on over 100 crystals, our DFT code's and VASP's mean charges of an element differed by 0.01 e in the median, and by about 0.3 e at most, in perchlorates, where our DFT code's match a calculation with all the electrons."}, "notes": ["A Bader charge is not an oxidation state: in a salt it's usually smaller, and in an alloy it also counts how the atoms share the space.", "Our own script averages the atoms' charges, and gives any maximum of the density on a bond between two like atoms of a non-metal or metalloid to those atoms.", "Electrons between the atoms, as in an electride, count as an atom's unless the density has a maximum there.", "The values leave out spin–orbit coupling."], "values": {"mean_charges_e": {"Hf": 1.93, "Pd": -0.52, "Au": -0.7}, "mean_basin_volumes_Å3": {"Hf": 12.6, "Pd": 17.1, "Au": 19.6}}, "structure": {"origin_choice": 2, "cell": {"a": 4.803, "b": 5.705, "c": 5.027}, "sites": [["Hf", "2a", 0.25, 0.25, 0.1475], ["Pd", "2b", 0.25, 0.75, 0.1489], ["Au", "4e", 0.25, 0.5029, 0.6584]], "relaxed_in": "r²SCAN", "starting_structure": "a calculated one from the Open Quantum Materials Database"}, "ground_state": {"method": "r²SCAN", "program": "our DFT code", "energy_above_hull_meV_per_atom": 0, "magnetic_order": "none"}, "run_times": {"this_property": ["Our DFT code, r²SCAN single point with Bader charges (8 atoms, 600 k-points): 39 s on 4 vCPUs (AMD EPYC)."]}}